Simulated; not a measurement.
{"formula": "Ti5MnRh4", "space_group": "P4/mmm", "property": "magnetocrystalline anisotropy and orbital moments", "method": {"name": "r²SCAN with spin–orbit coupling, in the projected form, by second variation, summed by tetrahedra", "program": "dft", "known_error": "On 20 ferromagnetic metals in our tests, given their measured structures and orders, it had the measured easy direction for 16 and the anisotropy constant within a factor of two for 10, but another order can reverse its sign. r²SCAN has no unique form for spins that can tilt. On 60 random magnets with small cells, in the DFT code but with smearing, older PAW data and coarser k-meshes, the spin–orbit part in its multicollinear form, which we trust less, differed from the projected form's by a median of 21%, and had the other sign for 6. In the projected form, second variation came within 10% of self-consistent runs for 56 of the 58 of those that had both."}, "notes": ["The anisotropy is for 0 K, and includes the dipolar energy. We haven't tested the orbital moments against measurements.", "The remaining notes are on the crystal's structure and ground state.", "r²SCAN can give a metal moments that are too large, or that the real one lacks, and can choose the wrong order."], "caution": "The crystal's structure or ground state is in some doubt; see the notes after the results.", "structure": {"cell": {"a": 2.983, "c": 16.179}, "sites": [["Ti", "1a", 0, 0, 0], ["Ti", "2g", 0, 0, 0.2087], ["Ti", "2g", 0, 0, 0.4119], ["Mn", "1d", 0.5, 0.5, 0.5], ["Rh", "2h", 0.5, 0.5, 0.1128], ["Rh", "2h", 0.5, 0.5, 0.3092]], "relaxed_in": "r²SCAN", "starting_structure": "a calculated one from the Alexandria database"}, "values": {"anisotropy_constant_MJ_per_m3": -0.022, "anisotropy_energy_meV_per_magnetic_atom": -0.02, "easy_plane_at_right_angles_to": "c", "direction_is_clear_of_the_k_point_error": true, "orbital_moments_μB": {"spins along c": {"Ti1": -0.002, "Rh1": 0.001}, "spins along a": {"Ti1": -0.005, "Rh1": 0.002}}}, "ground_state": {"method": "r²SCAN", "program": "dft", "energy_above_hull_meV_per_atom": 19, "magnetic_order": "antiferromagnetic", "kind_of_order_is_decided_in_this_method": false}, "notes_on_the_results": {"notes": ["In the calculated order, spins are parallel out to 16.06 Å, and opposed in all of the Ti1–Ti1 pairs at 16.18 Å and in all at 16.45 Å. An element's sites are numbered as they come in the structure. The real crystal's pattern can be another.", "Spin–orbit coupling is added to the collinear state by second variation. In r²SCAN the spin moments within atomic spheres are Ti1 ±0.49, Ti2 ±0.04 μB.", "The spins lie in the plane at right angles to c. Along c they cost 0.0199 meV per magnetic atom more, so K = −0.0222 MJ/m³, to within about 0.0069 from the k-points and how they are summed.", "In meV per magnetic atom, the energy along a less that along c is made of −0.0023 from spin–orbit coupling in second variation with smearing, −0.0124 from removing the smearing and −0.0052 from the dipolar fields between the atoms (without a sample's shape). Half the change in each element's spin–orbit energy is Ti +0.0011, Mn +0.0001, Rh −0.0029. That splits what two elements cause together equally between them, and would add up to the first part if second order were exact. The shares leave out what removing the smearing adds, so they are at best a rough guide to which element causes the anisotropy.", "Orbital moments are means over a site's atoms, projected on orthogonalised (Löwdin) atomic orbitals, in second variation, and positive where parallel to the atom's spin.", "The dipolar part is summed over the spin density of the run without spin–orbit coupling. It leaves out each atom's field on itself, taking an atom to be all the points that lie nearest to it. With touching spheres as the atoms, it would be −0.0054 meV per magnetic atom, in place of −0.0052.", "In its projected form, r²SCAN sees the spin density only along the direction that is being tested, so a tilt of the spins away from that direction has no exchange field.", "By the DFT code's own check, second variation's spin–orbit part may be off even in sign, through terms of higher order in the coupling or too coarse a k-mesh.", "The finest k-mesh has 1,296 points. The directions' energies are summed on it by tetrahedra, which have no smearing but converge more slowly with the k-mesh. The density, the spin and orbital moments and the elements' shares have a Gaussian smearing of 0.1 eV. The PAW data and the cutoff, of 528 eV, are the defaults of the DFT code.", "The remaining notes are on the crystal's structure and ground state.", "The magnetic order is undecided, since the lowest states are too close to rank with confidence."]}, "run_times": {"this_property": ["r²SCAN single point (20 atoms, 162 k-points, spin-polarised): 29 s on 8 vCPUs (Intel Xeon).", "NumPy and SciPy, dipolar sum over the spin density: 7 s on 8 vCPUs (Intel Xeon).", "r²SCAN single point with force-theorem magnetic anisotropy, continued from the converged state, 2 runs (20 atoms, 162 k-points, spin-polarised): 1.9 min and 4.8 min (1,296-point k-mesh for the non-self-consistent bands) on 8 vCPUs (Intel Xeon).", "Together these used 59 vCPU-minutes."]}}